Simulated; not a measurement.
{"formula": "C22H10F6", "space_group": "P2_1/c", "property": "band gap", "method": {"name": "HSE06, without phonons or spin–orbit coupling, but for the values that name the coupling", "program": "dft", "known_error": ""}, "values": {"band_gap_eV": 3.11, "gap_type": "direct", "valence_top_at": "Γ", "conduction_bottom_at": "Γ", "least_direct_gap_eV": 3.11, "band_gap_with_spin_orbit_eV": 3.11}, "structure": {"cell": {"a": 6.7, "b": 13.105, "c": 9.045, "beta": 105.82}, "sites": [["C", "4e", 0.0178, 0.1046, 0.0238], ["C", "4e", 0.0775, 0.5663, 0.6212], ["C", "4e", 0.0963, 0.0382, 0.145], ["C", "4e", 0.2408, 0.5437, 0.1126], ["C", "4e", 0.2813, 0.0558, 0.6652], ["C", "4e", 0.3002, 0.6258, 0.2117], ["C", "4e", 0.3828, 0.075, 0.8198], ["C", "4e", 0.4065, 0.6105, 0.3663], ["C", "4e", 0.4226, 0.1762, 0.8793], ["C", "4e", 0.448, 0.5089, 0.4217], ["C", "4e", 0.4751, 0.6932, 0.4708], ["H", "4e", 0.1608, 0.5574, -0.0068], ["H", "4e", 0.2326, 0.1196, 0.5873], ["H", "4e", 0.265, 0.7029, 0.1697], ["H", "4e", 0.3691, 0.2397, 0.8018], ["H", "4e", 0.4438, 0.7294, 0.928], ["F", "4e", 0.0323, 0.205, 0.047], ["F", "4e", 0.1502, 0.6301, 0.7382], ["F", "4e", 0.1905, 0.0748, 0.2837]], "relaxed_in": "r²SCAN+rVV10", "starting_structure": "a measured one from the Crystallography Open Database"}, "ground_state": {"method": "r²SCAN+rVV10", "program": "dft", "energy_above_hull_meV_per_atom": 274, "band_gap_eV": 2.56, "magnetic_order": "none"}, "notes_on_the_results": {"notes": ["Spin–orbit coupling doesn't change the gap in r²SCAN on this structure, and so is taken not to change HSE06's.", "The remaining notes are on the crystal's structure and ground state.", "Its volume ends 5% smaller than in the measured structure from which it began. The calculation leaves out thermal and zero-point expansion."]}, "run_times": {"this_property": ["HSE06 single point with band energies (76 atoms, 12 k-points, bands at 7 k-points): 52 s on 32 vCPUs (Intel Xeon).", "r²SCAN single point, 2 runs (76 atoms): 9 s (48 k-points) and 10 s (12 k-points) on 16 vCPUs.", "r²SCAN single point with band energies, 2 runs (76 atoms, 12 k-points): 15 s (bands at 21 k-points) and 32 s (bands at 68 k-points) on 16 vCPUs (Intel Xeon).", "r²SCAN+SOC single point with band energies (76 atoms, 12 k-points, with a search for the band edges over many further k-points): 23 s on 16 vCPUs (AMD EPYC).", "Together these used 51 vCPU-minutes.", "Of these, the runs added for a study of the band edges with spin–orbit coupling (methods run: r²SCAN, r²SCAN+SOC) used 24 vCPU-minutes.", "A calculation may also rest on runs that weren't added for it."]}}